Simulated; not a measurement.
{"formula": "Zn2Mn(PO4)2", "space_group": "P-1", "property": "electric field gradients and quadrupole couplings", "method": {"name": "r²SCAN+U (U = 1.7 eV on Mn)", "program": "dft", "known_error": "In our tests on 74 crystals, none a known magnet or with a U, 83 quadrupole couplings lay typically 10% from the measured ones, but small ones can be far off, and in four salts with nearly degenerate d orbitals Fe's Mössbauer splittings were mostly 1.6 to 3 times too large."}, "notes": ["The gradients are for atoms at rest. Vzz is the tensor's principal value of largest size. A coupling is the size of eQVzz/h, for the isotope's tabulated quadrupole moment Q (Stone, IAEA, INDC(NDS)-0833, 2021). A site's number counts its element's sites in the structure's order.", "The gradients are those of the magnetic state, whose order, uneven filling of the orbitals or slight distortion can give a site a gradient or an asymmetry that the structure's symmetry forbids. Where it makes a site's atoms differ, the largest is given. An NQR line leaves out the hyperfine field of that order, which would split it.", "The remaining notes are on the crystal's structure and ground state.", "In our tests on oxides of divalent Mn or Ni, the gap in r²SCAN with a U was mostly too narrow, by up to 1.8 eV.", "r²SCAN+U can choose the wrong magnetic order, or give one to a crystal that really has none."], "caution": "Some of these results are doubtful; see the notes after them.", "structure": {"cell": {"a": 5.065, "b": 5.165, "c": 6.468, "alpha": 74.22, "beta": 86.49, "gamma": 65.99}, "sites": [["Zn", "2i", 0.2901, 0.2442, 0.3104], ["Mn", "1a", 0, 0, 0], ["P", "2i", 0.349, 0.3757, 0.7754], ["O", "2i", 0.1257, 0.6888, 0.6789], ["O", "2i", 0.2474, 0.2355, 0.9898], ["O", "2i", 0.3541, 0.6176, 0.1879], ["O", "2i", 0.3884, 0.1721, 0.6278]], "relaxed_in": "r²SCAN+U (U = 1.7 eV on Mn)", "starting_structure": "a calculated one from the Open Quantum Materials Database"}, "values": {"sites": {"Zn": {"Vzz_1e21_V_per_m2": -1.89, "asymmetry": 0.83, "isotope": "67Zn", "quadrupole_coupling_size_MHz": 5.58, "highest_NQR_line_MHz": 1.52}, "Mn": {"Vzz_1e21_V_per_m2": 13.4, "asymmetry": 0.38, "Vzz_axis": "at 90° to its shortest bond (to O)", "isotope": "55Mn", "quadrupole_coupling_size_MHz": 107, "highest_NQR_line_MHz": 31.3}, "P": {"Vzz_1e21_V_per_m2": -1.45, "asymmetry": 0.51}, "O1": {"Vzz_1e21_V_per_m2": 8.48, "asymmetry": 0.54, "isotope": "17O", "quadrupole_coupling_size_MHz": 5.25, "highest_NQR_line_MHz": 1.5}, "O2": {"Vzz_1e21_V_per_m2": 9.48, "asymmetry": 0.77, "isotope": "17O", "quadrupole_coupling_size_MHz": 5.87, "highest_NQR_line_MHz": 1.61}, "O3": {"Vzz_1e21_V_per_m2": 8.86, "asymmetry": 0.8, "isotope": "17O", "quadrupole_coupling_size_MHz": 5.48, "highest_NQR_line_MHz": 1.5}, "O4": {"Vzz_1e21_V_per_m2": 8.93, "asymmetry": 0.71, "isotope": "17O", "quadrupole_coupling_size_MHz": 5.53, "highest_NQR_line_MHz": 1.54}}}, "ground_state": {"method": "r²SCAN+U", "program": "dft", "energy_above_hull_meV_per_atom": 20, "magnetic_order": "ferromagnetic", "kind_of_order_is_decided_in_this_method": false}, "notes_on_the_results": {"notes": ["By Löwdin's projections, Mn's d orbitals hold 5.18 electrons, and dxy + dx²−y² − (dxz + dyz)/2 − dz² is +0.09, with z along the axis of Vzz. These counts move charge from anions to cations, so they compare only between sites with like neighbours, and to about 0.03 electron. A positive imbalance makes Vzz more positive, but uneven p orbitals, which aren't counted, often outweigh it.", "Where the asymmetry is near 1, Vzz's sign and axis say little.", "The remaining notes are on the crystal's structure and ground state.", "The crystal lies 20 meV per atom above another structure of this formula, one built by analogy with a form of Mg₂MnP₂O₈, in space group P2_1/c.", "The magnetic order is undecided, since the lowest states are too close to rank with confidence.", "The gap depends on the order: in r²SCAN+U and on the same k-points, another state, with opposed spins and no net moment, has a gap that is 0.08 eV wider."]}, "run_times": {"this_property": ["r²SCAN+U single point with electric field gradients (13 atoms, 320 k-points, spin-polarised): 29 s on 16 vCPUs (AMD EPYC).", "r²SCAN+U single point (13 atoms, 320 k-points, spin-polarised): 48 s on 16 vCPUs (AMD EPYC).", "Together these used 21 vCPU-minutes."]}}